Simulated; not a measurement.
{"formula": "Mg8In2Sb", "space_group": "C2/m", "property": "plasma frequency and Fermi velocity", "method": {"name": "r²SCAN", "program": "The DFT code and BoltzTraP2 26.3.1", "known_error": "In our tests on 28 metals, its plasma frequencies missed the measured ones by 13% in the median and were mostly too high, most of all in the magnets Fe and FeSn, at 1.7 and 2.6 times the measured."}, "notes": ["BoltzTraP2 interpolated the bands from 5122 irreducible k-points. The sums over the Fermi surface are at 300 K, without spin–orbit coupling. The plasma frequency is Drude's, unscreened. All electrons are taken to have one mean free path λ, which isn't calculated. Correlations that make electrons heavier are left out."], "structure": {"cell": {"a": 16.257, "b": 4.453, "c": 7.142, "beta": 105.62}, "sites": [["Mg", "4i", 0.0935, 0, 0.4584], ["Mg", "4i", 0.1816, 0, 0.9147], ["Mg", "4i", 0.3585, 0, 0.8051], ["Mg", "4i", 0.4549, 0, 0.2753], ["In", "4i", 0.2763, 0, 0.3505], ["Sb", "2a", 0, 0, 0]], "relaxed_in": "r²SCAN", "starting_structure": "a calculated one from the Alexandria database"}, "values": {"plasma_frequency_eV": 5.97, "rms_fermi_velocity_1e5_m_per_s": 8.76, "resistivity_times_mean_free_path_1e-16_ohm_m2": 12.8, "lowest_plasma_frequency_eV": 5.6, "highest_plasma_frequency_eV": 6.15, "resistivity_times_mean_free_path_along_best_axis_1e-16_ohm_m2": 12.2, "resistivity_times_mean_free_path_along_worst_axis_1e-16_ohm_m2": 13.9}, "ground_state": {"method": "r²SCAN", "program": "dft", "energy_above_hull_meV_per_atom": 92, "magnetic_order": "none"}, "notes_on_the_results": {"notes": ["The plasma frequency is 6.15 eV along b, 6.14 at 20° from c and 5.60 at 10° from [101], with a root mean square of 5.97. On their own k-mesh, these sums have 0.40 states per eV and atom at the Fermi level.", "The resistivity times λ is 12.2 × 10⁻¹⁶ Ω m² along b, 12.4 at 16° from c and 13.9 at 16° from the normal to the bc plane, with a harmonic mean of 12.8."]}, "run_times": {"this_property": ["r²SCAN single point with band energies, 11 runs (11 atoms, 200 k-points): from 10 s (bands at 257 k-points) to 42 s (bands at 1,707 k-points) on 16 vCPUs (AMD EPYC), summing to 4.3 min.", "BoltzTraP2, band interpolation and Boltzmann transport, 4 runs (11 atoms): from 7 s (7 bands, 95 irreducible k-points) to 22 s (9 bands, 1,690 irreducible k-points) on 4 vCPUs (AMD EPYC), summing to 48 s.", "BoltzTraP2, band interpolation and Boltzmann transport (11 atoms, 9 bands, 5,122 irreducible k-points): 81 s on 32 vCPUs (AMD EPYC).", "Together these used 1.9 vCPU-hours."]}}